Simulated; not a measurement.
{"material": "amorphous Al₂O₃ on InSb", "family": "amorphous insulators on silicon, germanium and other cubic channels", "design": {"channel": "InSb", "host": "Al", "guest": null, "share": 0.2, "nitrogen": 0}, "what": "band alignment of amorphous Al₂O₃ and InSb(001), as the mean of 10 stacks", "method": "A stack is periodic, with two abrupt interfaces on InSb(001), and has no native oxide, interlayer or hydrogen. No fixed charge is added. Both of the channel's faces end in In. The insulator has just enough extra anions to take the electrons of the faces' cut bonds. The insulator was melted and quenched between the faces by the learned potential PET-MAD, with every mass set to 25 u, under restraints that keep the channel whole, its back bonds free of anions, the anions apart and the film unpolarised. Then r²SCAN relaxed it for up to about eight steps at one k-point, with the channel's inner planes held, and lined up the two sides by the potentials at their atoms. The insulator's edges are medians over 6 cells of the glass alone, which PET-MAD quenched and r²SCAN relaxed. They are from PBE0 with 1/ε∞ of exact exchange, in one snapshot of PET-MAD's zero-point and 300 K vibrations. The channel's edges are HSE06's at r²SCAN's lattice, with the valence edge raised as spin–orbit coupling raises r²SCAN's. The code is our DFT code, but for the channel's lattice and spin–orbit shift and the glass's ε∞, which are VASP's. VASP is version 6.6.1, in our patched build r9 for the channel, and our patched build r10 for the permittivity. Stacks and cells of the glass are tested by their structures, with limits of our own, and those that fail are left out of the means. A stack fails if no chain of bonds leads through its insulator, if it holds a molecule of N₂, or if it partly crystallised. A cell of the glass fails for either of the last two reasons, and also counts as partly crystallised if neighbouring cations' bond-order vectors q₆ overlap by over 0.5 on average. One with a bond between two anions is also run in r²SCAN on 2×2×2 k-points, and fails unless it has a gap of at least 0.5 eV there. Any that fail several tests are counted under only one. The method's own check against measurements was made without these tests. PET-MAD gives forces in two ways, as the gradient of its energy and by a quicker direct prediction, which needn't agree with it. The glass alone was quenched with the gradient. The stacks, and the glasses in the method's own check against measurements, were quenched with the direct forces. On average, the middles of the stacks' films are 91% as dense as the glass. The optical permittivity is from r²SCAN in VASP.", "check_against_measurements": {"summary": "This method failed its check, against internal photoemission from one group on 12 channels and photoemission from seven groups on silicon. Between channels, a change in the insulator's conduction edge over the channel's valence edge was 0.68 eV off (root mean square), where 0.5 was allowed and predicting no change gives 0.70. A change of insulator was 0.69 eV off for electrons, against 0.64, and 0.87 for holes, against 0.92. Without silica, both were about twice as far off as predicting no change. Against internal photoemission, the conduction edges of insulators other than silica lay 0.5 eV too low on silicon, on average, and 0.5 eV too high on germanium. Barriers for holes were 0.7 eV too high on average, and Al₂O₃'s and HfO₂'s on silicon 0.9 to 2.3 eV too high. Nine of the alloy channels weren't compared, SiGe among them. The channel's gap, which the barrier for electrons subtracts, is unchecked, as are the density, the permittivity and the bonds.", "properties": {}}, "caveats": ["The potential feels no long-range field, and it sets where the ions near the interface end up, and so the interface's dipole. Melting eight pairs again in r²SCAN moved their mean barriers by up to 0.7 eV, and the standard errors leave that out.", "A stack has a gap if r²SCAN gives it over 0.3 eV at its one k-point. The others are averaged in, and the mean is unsound if they are the majority.", "By our own rule, a cell is partly crystallised if its cations' strongest Bragg peak is over half a perfect crystal's. Glassy ones have 0.15 to 0.4 of it, and some lie between.", "The hybrid's gaps of these glasses can miss those of real films by about 2 eV either way. Silica's is 9.9 eV against a measured 8.9 (Afanas'ev and Stesmans, 2000)."], "caution": "Some of these results are doubtful; see the notes after them.", "against_photoemission": "In this design's mean, the insulator's conduction edge over the channel's valence edge is 0.30 eV above one group's measured value, and the barrier for holes is 0.67 eV above what follows from that group's gap of the insulator.", "percent_of_stacks_with_a_gap": 100.0, "channel_gap_ev": 0.017, "values": {"electron_barrier_ev": 3.332, "hole_barrier_ev": 3.669, "insulator_gap_ev": 7.017, "density_g_cm3": 3.015, "optical_permittivity": 2.713}, "standard_errors_of_sampling": {"electron_barrier_ev": 0.105, "hole_barrier_ev": 0.131, "insulator_gap_ev": 0.082, "density_g_cm3": 0.067, "optical_permittivity": 0.039}, "standard_deviation_between_stacks_ev": 0.331, "with_the_glass_edges_from": {"r2scan": {"electron_barrier_ev": 2.538, "hole_barrier_ev": 1.769}, "hse06": {"electron_barrier_ev": 2.749, "hole_barrier_ev": 2.625}, "dielectric_dependent_pbe0_at_rest": {"electron_barrier_ev": 3.479, "hole_barrier_ev": 3.859}}, "tests_of_the_structures": {"stacks": {"calculated": 10, "passed": 10}, "cells_of_the_glass": {"calculated": 6, "passed": 6}}, "definitions": "The barrier for holes is the channel's valence edge less the insulator's, and that for electrons is the insulator's conduction edge less the channel's. By our own rule, the glass's valence edge passes over one filled level for every 20 anions, which in oxides usually puts it 0.2 to 0.7 eV under the highest, and with nitrogen can put it further. Its conduction edge passes over up to as many empty levels that are spread over fewer than ten atoms.", "notes_on_the_results": {"caveats": ["The channel has next to no gap in this calculation, and any that the real one has would lower the barrier for electrons."]}, "run_times": ["r²SCAN and HSE06 on the channel's crystal in our DFT code (8 atoms): 59 s on 16 vCPUs (AMD EPYC).", "melt and quench of the insulator on the channel with PET-MAD, 10 runs (315 atoms): 765 to 2,142 s each on 16 vCPUs (AMD EPYC, Intel Xeon).", "r²SCAN relaxation of the stack in our DFT code, 10 runs (315 atoms): 321 to 1,099 s each on 16 vCPUs (AMD EPYC, Intel Xeon).", "melt, quench and vibrations of the glass with PET-MAD, on its energy's gradient, 6 runs (125 atoms): 4,815 to 4,886 s each on 4 vCPUs (AMD EPYC).", "r²SCAN relaxation of the glass in our DFT code, 6 runs (125 atoms): 53 to 286 s each on 16 vCPUs (AMD EPYC).", "levels of the glass in our DFT code, once with HSE06 and twice with dielectric-dependent PBE0, 6 runs (125 atoms): 140 to 307 s each on 16 vCPUs (AMD EPYC, Intel Xeon)."]}